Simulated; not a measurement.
{"formula": "LaGaSe2", "space_group": "Pm", "property": "second-order optical susceptibility", "method": {"name": "r²SCAN perturbation theory to third order, for the electrons at low frequency with the ions held, on the structure from r²SCAN+rVV10", "program": "The DFT code, with our own scripts for the figures over directions", "known_error": "In our tests on CdTe, ZnGeP₂, GaAs and ZnO, whose gaps in r²SCAN are under 1.5 eV, the largest entries were 1.2, 1.2, 1.35 and 3.2 times those measured with infrared light (ZnO's by Zu et al., arXiv:2304.14532), and a smaller entry was far rougher."}, "notes": ["The response has local fields but no excitons, and keeps r²SCAN's own gap, which is about 0.8 eV on its k-mesh, though a mesh can miss the band edges.", "d is half of χ⁽²⁾, in Voigt's notation with x along a, y along b and z normal to both. Symmetry, and Kleinman's at low frequency, gives the entries that aren't listed, and all change sign in the inverted crystal.", "A powder's d is Kurtz and Perry's root mean square over orientations, which ignores phase matching. The largest d is a size, without its sign."], "caution": "The crystal's structure or ground state is in some doubt; see the notes after the results.", "structure": {"cell": {"a": 4.212, "b": 4.24, "c": 5.866, "beta": 110.11}, "sites": [["La", "1a", 0, 0, 0], ["Ga", "1b", 0.3267, 0.5, 0.4151], ["Se", "1a", 0.7149, 0, 0.4231], ["Se", "1b", 0.4369, 0.5, 0.8574]], "relaxed_in": "r²SCAN+rVV10", "starting_structure": "a calculated one from the Alexandria database"}, "values": {"powder_d_pm_per_V": 35.8, "largest_d_with_pump_and_harmonic_polarised_alike_pm_per_V": 50.5, "light_polarised_for_that_d": "at θ = 67° from z and φ = 134° from x", "d_pm_per_V": {"d33": -43.3, "d11": -32.8, "d32": 31.0, "d12": -20.3, "d31": 15.0, "d13": -14.5}, "refractive_indices_for_light_polarised": {"at θ = 41° from z and φ = 0° from x": 3.26, "at θ = 49° from z and φ = 180° from x": 3.3, "along b": 3.676}, "miller_ratio_pm_per_V": 0.029}, "ground_state": {"method": "r²SCAN+rVV10", "program": "dft", "energy_above_hull_meV_per_atom": 28, "magnetic_order": "none"}, "notes_on_the_results": {"notes": ["Miller's ratio is the powder's d over the cube of the mean linear susceptibility. The run bounds its own numerical error at 0.16 pm/V in an entry of d.", "The remaining notes are on the crystal's structure and ground state.", "At its size, the gap in r²SCAN+rVV10 is typically 20 to 40% too narrow, by our tests, and can be under half the real one."]}, "run_times": {"this_property": ["r²SCAN DFPT Raman tensors and χ⁽²⁾ with their ground state (4 atoms, 144 k-points, 1,521-point k-mesh for the density and further k-points of its own for the field's response): 7.0 min on 16 vCPUs (Intel Xeon)."]}}